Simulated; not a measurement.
{"formula": "Pd2TeSe6", "space_group": "P-31m", "property": "one free layer's structure and bands, and the energy to peel it off the crystal", "method": {"name": "r²SCAN+rVV10, with HSE06 for the gap that is marked so", "program": "dft", "known_error": "In our tests its exfoliation energies lay within the wide scatter of measurements for three crystals and 35% under the one measurement for a fourth, the gaps of 11 monolayers were on average a fifth narrower than tunnelling spectra give on a substrate (which itself narrows them), and the ionisation energies of three dichalcogenides were within 0.15 eV of the usual values on a substrate, so that with the narrow gaps their affinities came out 0.4 to 0.6 eV too large, while wide-gap BN's ionisation energy was 1.5 eV too small. Those tests were all without HSE06."}, "notes": ["Energies are for each Å² that the layer has in the crystal.", "The layer's other figures leave out spin–orbit coupling.", "The shortest contact between the crystal's layers is Se–Se.", "The layer was relaxed with about 14 Å of vacuum between its images, keeping its symmetry, and wasn't tested for distortions or unstable vibrations. Its cell is converged to about 0.3% by its stress, with any steps made between relaxations in fixed cells.", "The space group and the ground state are the bulk crystal's, as are the sizes of the errors in the later notes, though their warnings about the method hold for the layer too."], "caution": "Some of these results are doubtful; see the notes after them.", "structure": {"free_layer": {"layer_group_in_its_standard_setting": "p-31m", "cell": {"a": 6.39, "b": 6.39, "gamma": 120.0}, "columns": ["element", "x", "y", "height_Å"], "atoms": [["Pd", 0.3333, 0.6667, 0.0], ["Pd", 0.6667, 0.3333, 0.0], ["Te", 0.0, 0.0, 0.0], ["Se", 0.0, 0.3625, -1.486], ["Se", 0.3625, 0.0, -1.486], ["Se", 0.6375, 0.6375, -1.486], ["Se", 0.0, 0.6375, 1.486], ["Se", 0.3625, 0.3625, 1.486], ["Se", 0.6375, 0.0, 1.486]], "relaxed_in": "r²SCAN+rVV10"}, "bulk_crystal": {"cell": {"a": 6.654, "c": 5.034}, "sites": [["Pd", "2c", "1/3", "2/3", 0], ["Te", "1a", 0, 0, 0], ["Se", "6k", 0.3593, 0, 0.2817]], "relaxed_in": "r²SCAN+rVV10", "starting_structure": "a calculated one from the Alexandria database"}}, "values": {"exfoliation_energy_meV_per_Å2": 27.1, "exfoliation_energy_meV_per_atom": 115, "exfoliation_energy_without_relaxing_the_layer_meV_per_Å2": 34.1, "layer_band_gap_eV": 0.35, "layer_gap_is_direct": true, "layer_valence_top_at": "Γ", "layer_conduction_bottom_at": "Γ", "layer_band_gap_hse06_eV": 0.69, "layer_band_gap_with_spin_orbit_eV": 0.33, "layer_ionisation_energy_eV": 5.27, "layer_electron_affinity_eV": 4.92, "layer_magnetic_order": "none", "layer_thickness_between_outermost_nuclei_Å": 2.97, "layer_strain_when_freed_percent": -4.0, "layer_spacing_in_the_crystal_Å": 5.03, "shortest_contact_between_layers_Å": 2.89}, "ground_state": {"method": "r²SCAN+rVV10", "program": "dft", "energy_above_hull_meV_per_atom": 34, "magnetic_order": "none"}, "notes_on_the_results": {"notes": ["Where the edges lie is less sure than the gap, since other valleys may come close.", "In HSE06, by the DFT code, at the same positions and without spin–orbit coupling, the layer's gap is 0.69 eV, direct or nearly so. The crystal's gap in HSE06 is zero.", "In the DFT code's r²SCAN+rVV10, the layer's gap is 0.33 eV with spin–orbit coupling and 0.35 eV without. The gaps alone don't show whether it has inverted the bands."]}, "run_times": {"this_property": ["r²SCAN+rVV10 single point, 7 runs (9 atoms, 1,053 k-points): 8 to 48 s each on 16 vCPUs (AMD EPYC), summing to 2.7 min.", "r²SCAN+rVV10 single point, 3 runs (9 atoms, cell with vacuum): from 12 s (25 k-points) to 17 s (81 k-points) on 4 vCPUs (AMD EPYC), summing to 41 s.", "r²SCAN+rVV10 relaxation in a fixed cell, 4 runs (9 atoms, 81 k-points, cell with vacuum): from 11 s to 13 s (both of those: 4 steps) on 16 vCPUs (AMD EPYC), summing to 47 s.", "r²SCAN+rVV10 single point with band energies, 2 runs (9 atoms, 25 k-points, bands at 46 k-points, cell with vacuum): 11 to 12 s each on 16 vCPUs (AMD EPYC).", "r²SCAN+rVV10 single point with band energies, 4 runs (9 atoms, 25 k-points, cell with vacuum): from 13 s (bands at 6 k-points) to 22 s (bands at 15 k-points) on 4 vCPUs (AMD EPYC), summing to 66 s.", "HSE06 single point with band energies (9 atoms, 48 k-points, bands at 3 k-points): 58 s on 32 vCPUs (Intel Xeon).", "HSE06 single point with band energies (9 atoms, 96 k-points, bands at 6 k-points): 44 s on 16 vCPUs (AMD EPYC).", "HSE06 single point (9 atoms, 48 k-points): 19 s on 32 vCPUs (AMD EPYC).", "HSE06 single point (9 atoms, 96 k-points): 18 s on 16 vCPUs (AMD EPYC).", "r²SCAN+rVV10+SOC single point with band energies, 2 runs (9 atoms, 32 k-points, cell with vacuum): 13 s (bands at 11 k-points) and 14 s (with a search for the band edges over many further k-points) on 16 vCPUs (AMD EPYC).", "Together these used 2.2 vCPU-hours."]}}